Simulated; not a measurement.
{"material": "amorphous B₅₇N₁₉H₁₄Si₁₀ at 2.378 g/cm³", "family": "covalent amorphous films", "design": {"base": "B", "second": "Si", "second_percent": 10, "third": "H", "third_percent": 14, "fourth": "N", "fourth_percent": 19, "packing": 91}, "nominal_atomic_percent": {"B": 57.0, "H": 14.0, "N": 19.0, "Si": 10.0}, "method": "One cell of this glass, which learned potentials quenched from the melt and DFT then relaxed. One cell's values scatter about the glass's. Springs hindered gas molecules from forming while it was hot, and where there is Si they also hinder any O from bonding to C or H. The density is an input. So fast a quench leaves far more dangling bonds than a real film has, and the composition may really crystallise or unmix. VASP then calculated the cells in r²SCAN+rVV10 at one k-point, without spin. A cell counts as relaxed if no force is over 0.15 eV/Å. A learned potential proposes how the ions follow a strain or a field, and directions in which it slides are pinned. That can leave one cell's modulus a fifth too high. The moduli are Voigt's averages, an upper bound. Neighbours are counted within 0.4 Å of the sum of their covalent radii but not across four-membered rings, and their means are over the atoms other than hydrogen. The mean bond length averages each kind of bond's median, and leaves out bonds to hydrogen. The formation energy is from the elements' crystals and molecules, whose runs had their own cutoff and k-meshes, with no correction. The electrons' responses are plain r²SCAN's. The spectrum is of independent electrons on a finer mesh, with the empty bands raised by HSE06's shift. The index is at 633 nm, from ε∞ in a finite field, with that spectrum's dispersion. A defect's absorption can pull a cell's index below √ε∞.", "check_against_measurements": {"summary": "Against measurements on deposited films, at their measured densities, this method's mean error, and its root-mean-square error in a change, were: Young's modulus 15% high and 31% (9 cases, and 4 with no value); index 31% high and 76% (10 cases, and 7 with no value); dielectric constant κ 4% low and 23% (13 cases, and 1 with no value). Over amorphous materials of all sorts, they were 1% high and 2% for 50 bond lengths, and 1% high and 13% for 53 coordination numbers. The index did no better than predicting no change. No formation energy or thermal conductivity was compared.", "properties": {"Young's modulus": {"bar": "missed, with an error in a change of 31%, against a bar of 22% and 143% for predicting no change", "least_change_taken_as_resolved": "37%"}, "dielectric constant κ": {"bar": "missed, with an error in a change of 23%, against a bar of 15% and 40% for predicting no change", "least_change_taken_as_resolved": "27%"}, "mean bond length": {"bar": "missed, with an error in a change of 2.7% among films, against a bar of 2% and 22% for predicting no change", "least_change_taken_as_resolved": "4%"}, "mean coordination number": {"bar": "missed, with an error in a change of 13% (15% among films), against a bar of 10% and 69% for predicting no change", "least_change_taken_as_resolved": "17%"}}, "failed": {"refractive index": "an error in a change of 76%, against a bar of 3.5% and 18% for predicting no change"}}, "atoms_in_the_cell": {"B": 62, "H": 15, "N": 21, "Si": 11}, "density_g_per_cm3": 2.378, "youngs_modulus_gpa": 254.03, "mean_coordination": 4.66, "mean_bond_length_angstrom": 1.744, "formation_energy_ev_per_atom": -0.266, "pressure_gpa": 1.52, "bulk_modulus_gpa": 150.78, "shear_modulus_gpa": 104.178, "hse06_gap_between_levels_at_gamma_ev": 0.861, "failures": ["It gave no response to a field. Its ε∞ was very uneven or far too large, as a level in the gap can make it, and is left out."], "structure_from_the_learned_potential": {"cubic_cell_side_angstrom": 9.654, "positions_angstrom": {"B": [[2.414, 7.314, 6.952], [2.784, 5.284, 3.377], [8.759, 4.631, 6.323], [9.047, 4.849, 0.526], [0.393, 9.366, 3.022], [8.829, 3.187, 1.175], [8.197, 2.802, 6.234], [9.538, 8.106, 1.884], [6.147, 7.088, 4.383], [1.671, 1.885, 5.976], [2.506, 8.182, 0.478], [7.929, 3.711, 7.639], [0.829, 1.458, 7.473], [0.604, 7.418, 5.641], [5.19, 3.117, 4.971], [3.252, 7.945, 8.547], [5.999, 3.136, 3.205], [5.21, 4.863, 5.293], [0.682, 4.47, 5.302], [3.578, 3.984, 4.609], [1.584, 0.758, 2.165], [1.258, 7.088, 1.347], [8.32, 7.613, 8.838], [4.189, 2.557, 3.718], [4.607, 3.053, 2.139], [0.719, 8.42, 0.364], [4.81, 7.14, 6.537], [1.032, 2.831, 4.731], [5.864, 9.121, 8.071], [6.757, 9.269, 3.184], [2.274, 3.597, 5.719], [1.043, 5.43, 0.958], [0.724, 2.59, 8.727], [1.105, 7.783, 3.034], [2.374, 4.683, 0.106], [0.867, 4.448, 8.756], [6.618, 5.116, 0.672], [3.015, 9.384, 1.699], [9.032, 3.434, 9.083], [8.952, 4.99, 8.159], [9.048, 3.404, 4.859], [6.314, 9.189, 5.601], [6.172, 9.294, 0.817], [9.314, 4.746, 3.712], [9.557, 1.839, 5.631], [0.188, 4.248, 2.11], [1.773, 0.198, 0.529], [5.938, 7.259, 8.989], [8.781, 2.116, 7.826], [2.638, 7.725, 2.224], [2.844, 7.002, 4.606], [2.16, 9.163, 3.197], [3.297, 3.786, 2.875], [6.161, 4.91, 3.099], [2.047, 4.335, 1.863], [1.926, 1.427, 8.985], [1.277, 5.537, 4.1], [0.196, 0.104, 1.351], [8.101, 6.016, 9.242], [0.643, 5.333, 7.073], [4.814, 3.064, 8.063], [6.297, 7.147, 1.933]], "H": [[4.398, 6.743, 3.1], [8.034, 5.459, 5.866], [2.749, 9.271, 4.225], [2.235, 0.944, 5.428], [3.875, 1.415, 3.741], [3.246, 5.494, 9.606], [6.943, 0.858, 7.023], [4.111, 0.147, 1.742], [8.467, 7.628, 1.862], [7.085, 7.599, 7.231], [2.844, 6.771, 8.123], [8.533, 5.642, 3.818], [6.618, 3.944, 0.588], [8.142, 1.209, 8.272], [8.985, 0.736, 0.87]], "N": [[5.882, 7.83, 5.597], [4.77, 7.854, 8.018], [3.423, 7.139, 5.873], [5.036, 5.486, 6.663], [4.388, 2.453, 0.926], [2.33, 8.761, 7.444], [9.53, 8.607, 5.92], [6.741, 0.351, 1.977], [6.065, 0.356, 6.81], [6.448, 7.853, 3.197], [1.27, 7.042, 4.369], [6.029, 7.866, 0.746], [5.8, 0.324, 9.269], [9.503, 8.354, 8.805], [6.344, 5.706, 1.938], [6.405, 5.802, 9.047], [7.092, 0.263, 4.521], [7.036, 8.046, 8.15], [1.086, 6.671, 6.789], [3.396, 6.738, 3.205], [5.921, 5.662, 4.31]], "Si": [[7.127, 2.234, 4.65], [6.106, 4.543, 7.844], [0.53, 9.15, 7.492], [2.852, 0.799, 7.278], [4.857, 1.799, 6.569], [9.115, 0.147, 4.715], [3.562, 4.319, 7.149], [3.168, 2.894, 9.442], [1.379, 2.616, 2.762], [7.162, 2.102, 1.75], [5.705, 2.02, 9.548]]}}, "structure_relaxed_by_dft": {"cubic_cell_side_angstrom": 9.654, "positions_angstrom": {"B": [[2.442, 7.279, 6.964], [2.842, 5.263, 3.375], [8.764, 4.71, 6.384], [9.043, 4.825, 0.55], [0.414, 9.354, 3.04], [8.884, 3.145, 1.191], [8.138, 2.814, 6.229], [9.558, 8.089, 1.902], [6.176, 7.109, 4.375], [1.64, 1.925, 5.982], [2.51, 8.173, 0.477], [7.919, 3.709, 7.666], [0.767, 1.383, 7.436], [0.597, 7.382, 5.645], [5.154, 3.2, 4.957], [3.266, 7.941, 8.537], [5.989, 3.142, 3.194], [5.391, 4.873, 5.345], [0.685, 4.469, 5.316], [3.477, 3.949, 4.544], [1.583, 0.759, 2.167], [1.281, 7.089, 1.354], [8.314, 7.579, 8.855], [4.202, 2.572, 3.71], [4.595, 2.998, 2.113], [0.71, 8.41, 0.367], [4.851, 7.15, 6.526], [0.975, 2.82, 4.714], [5.848, 9.111, 8.056], [6.78, 9.277, 3.17], [2.233, 3.596, 5.693], [1.024, 5.438, 0.95], [0.636, 2.432, 8.779], [1.143, 7.773, 3.047], [2.361, 4.671, 0.097], [0.828, 4.549, 8.847], [6.671, 5.114, 0.678], [3.024, 9.397, 1.692], [9.074, 3.411, 9.101], [8.908, 5.022, 8.122], [9.026, 3.451, 4.904], [6.331, 9.202, 5.593], [6.181, 9.299, 0.804], [9.268, 4.742, 3.732], [9.519, 1.845, 5.672], [0.162, 4.297, 2.128], [1.762, 0.189, 0.523], [5.954, 7.264, 8.995], [8.743, 2.089, 7.728], [2.678, 7.734, 2.237], [2.897, 6.985, 4.607], [2.186, 9.171, 3.205], [3.232, 3.718, 2.864], [6.194, 4.917, 3.103], [2.038, 4.395, 1.892], [1.923, 1.392, 8.962], [1.347, 5.533, 4.139], [0.191, 0.089, 1.368], [8.078, 5.989, 9.256], [0.604, 5.359, 7.148], [4.781, 3.072, 8.059], [6.328, 7.153, 1.929]], "H": [[4.452, 6.743, 3.122], [8.021, 5.522, 5.909], [2.77, 9.269, 4.246], [2.176, 0.984, 5.392], [3.965, 1.403, 3.693], [3.213, 5.508, 9.555], [6.905, 0.884, 7.019], [4.118, 0.181, 1.725], [8.486, 7.609, 1.897], [7.087, 7.574, 7.219], [2.858, 6.739, 8.139], [8.589, 5.728, 3.859], [6.646, 3.937, 0.591], [8.073, 1.191, 8.161], [8.98, 0.742, 0.898]], "N": [[5.891, 7.859, 5.579], [4.769, 7.865, 8.008], [3.461, 7.112, 5.878], [5.161, 5.512, 6.662], [4.342, 2.416, 0.91], [2.328, 8.739, 7.419], [9.493, 8.556, 5.899], [6.751, 0.362, 1.966], [6.033, 0.373, 6.788], [6.462, 7.864, 3.189], [1.308, 7.014, 4.388], [6.046, 7.872, 0.743], [5.803, 0.323, 9.248], [9.503, 8.317, 8.806], [6.375, 5.706, 1.942], [6.382, 5.791, 9.062], [7.131, 0.266, 4.51], [7.043, 8.03, 8.134], [1.099, 6.677, 6.813], [3.446, 6.732, 3.204], [5.959, 5.68, 4.312]], "Si": [[7.039, 2.276, 4.705], [6.118, 4.513, 7.878], [0.516, 9.074, 7.47], [2.8, 0.791, 7.237], [4.814, 1.806, 6.561], [9.096, 0.144, 4.724], [3.576, 4.45, 7.176], [3.143, 2.9, 9.383], [1.296, 2.619, 2.741], [7.162, 2.105, 1.697], [5.681, 2.009, 9.528]]}}, "run_times": ["melt and quenches on learned NEPs in LAMMPS, and an anneal on PET-MAD-S 1.6, 6 runs (109 to 111 atoms): 4,465 to 6,842 s each on 4 vCPUs (AMD EPYC, Intel Xeon).", "r²SCAN+rVV10 relaxation in VASP, 6 runs (109 to 111 atoms): 336 to 1,196 s each on 16 vCPUs (AMD EPYC).", "r²SCAN response to a field in VASP, 4 runs (109 to 111 atoms): 1,024 to 1,677 s each on 16 vCPUs (AMD EPYC).", "r²SCAN+rVV10 force constants in VASP, 3 runs (109 to 111 atoms): 545 to 645 s each on 16 vCPUs (AMD EPYC).", "r²SCAN+rVV10 elastic constants in VASP, 6 runs (109 to 111 atoms): 457 to 1,169 s each on 16 vCPUs (AMD EPYC, Intel Xeon).", "HSE06 levels in VASP, 4 runs (109 to 111 atoms): 38 to 65 s each on 16 vCPUs (AMD EPYC, Intel Xeon).", "r²SCAN optical spectrum in VASP, 4 runs (109 to 111 atoms): 155 to 339 s each on 16 vCPUs (AMD EPYC, Intel Xeon).", "r²SCAN+rVV10 force constants in VASP, with no result: 330 s on 16 vCPUs (AMD EPYC)."]}